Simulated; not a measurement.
{"formula": "Ca(SCN)2·4H2O", "space_group": "P3_221", "property": "lattice thermal conductivity", "of": {"temperature_K": 600}, "method": {"name": "the phonons' Boltzmann equation with three-phonon, four-phonon and isotope scattering, and wave-like tunnelling between branches, on forces from r²SCAN+rVV10", "program": "The DFT code, phono3py 4.13 and FourPhonon 1.3, with our own scripts for the force constants", "known_error": "In our tests near 300 K, some in PBEsol, crystals that were too anharmonic for this method or had imaginary modes came out at 0.3 to 4 times the measured value."}, "notes": ["An element's sites are numbered in the order in which the structure lists them.", "Wavevectors q are in the reciprocal axes of the conventional cell.", "The remaining notes are on the crystal's structure and ground state.", "The gap in r²SCAN+rVV10 is typically 20 to 30% too narrow, by our tests."], "caution": "Some of these results are doubtful; see the notes after them.", "structure": {"cell": {"a": 7.843, "c": 12.481}, "sites": [["Ca", "3a", 0.0017, 0, "2/3"], ["C", "6c", 0.2216, 0.7418, 0.782], ["O", "6c", 0.0154, 0.8167, 0.493], ["O", "6c", 0.0203, 0.3152, 0.6772], ["N", "6c", 0.1358, 0.7986, 0.7303], ["H", "6c", 0.0785, 0.423, 0.9622], ["H", "6c", 0.1002, 0.7917, 0.1552], ["H", "6c", 0.1159, 0.4331, 0.639], ["H", "6c", 0.1244, 0.7898, 0.4965], ["S", "6c", 0.3249, 0.66, 0.1915]], "relaxed_in": "r²SCAN+rVV10", "starting_structure": "a measured one from the Crystallography Open Database"}, "values": {"conductivity_W_per_m_K": null}, "ground_state": {"method": "r²SCAN+rVV10", "program": "dft", "energy_above_hull_meV_per_atom": 120, "magnetic_order": "none"}, "notes_on_the_results": {"notes": ["The conductivity isn't settled, since at 600 K the calculated widths of its phonons are on average 80.6% of their frequencies, counting none as over 100%, and we trust this perturbation theory only up to 8%. Without four-phonon scattering, whose calculated rates are unsure once they are so high, the mean width would be 10.6%. The fitted force constants give no imaginary phonon.", "Much of the heat would pass by tunnelling between modes, which this method overestimates in a crystal of weakly bound layers, chains or molecules. The solution itself came to 2.32 W/(m K), as a mean over directions. That and the figures below may be far off, and count as no values. In our tests, crystals that were too anharmonic mostly came out at 0.4 to 0.9 times their measured conductivities, but CuI at 4 times. The force constants were fitted to the forces in 48 randomly displaced supercells, with Born charges found by perturbation theory with r²SCAN.", "By direction, the solution came to 2.86 W/(m K) in the plane of a and b, and 1.23 along c. The lowest isn't settled, since much of it is tunnelling between modes, which this method overestimates across weakly bound layers or chains. The middle principal value, 2.86, may be too high, since 99% of it is tunnelling between modes, which this method overestimates across weakly bound chains or molecules.", "The heat capacity is 2.60 MJ/(m³ K). In displacements as large as classical thermal motion's, the cubic forces are 28% of the harmonic ones. The strongest bonds set that figure, which says little of a loosely held atom. Over all the modes, most of which carry little heat, the phonons' widths are on average 80.6% of their frequencies, and would be 10.6% without four-phonon scattering. Four-phonon collisions make 80% of the scattering of those that carry the heat.", "Half of the heat is carried by phonons below 30 cm⁻¹, and nine tenths below 69, in a spectrum that reaches 3619 and whose widest gap runs from 2170 to 3479. Half is carried by free paths of over 0.84 nm, in modes that hold 0.28% of the heat capacity. Half is carried by phonons that are faster than 2.4 km/s, and half by those that live longer than 0.32 ps. These medians follow whichever modes still carry the heat, so more scattering can raise them.", "By frequency, in steps of 20 cm⁻¹ from zero, the shares of the heat are 7, 55, 27, 3, 1, 1 and 1%, with 5% above 140. By branch, counted from the lowest at each wavevector, the first 6 carry 21, 40, 15, 3, 11 and 0%, and the other 165 together 10%.", "These are the 8 modes with the largest shares of the heat on this mesh of 75 wavevectors, each with its number of equivalent wavevectors, its frequency, speed and lifetime, and their joint share: branch 2 at q = (1/5, 0, 0), ×6, 27 cm⁻¹, 2.6 km/s, 1.1 ps, 21.4%; branch 3 at q = (1/5, 0, 0), ×6, 42 cm⁻¹, 3.4 km/s, 0.24 ps, 8.0%; branch 1 at q = (1/5, 0, 0), ×6, 19 cm⁻¹, 1.8 km/s, 0.79 ps, 6.9%; branch 2 at q = (0, 0, 1/3), ×2, 25 cm⁻¹, 2.9 km/s, 0.82 ps, 6.8%; branch 5 at q = (1/5, 0, 1/3), ×6, 60 cm⁻¹, 3.6 km/s, 0.21 ps, 6.5%; branch 2 at q = (0, 1/5, 1/3), ×6, 30 cm⁻¹, 2.2 km/s, 0.50 ps, 5.7%; branch 1 at q = (0, 0, 1/3), ×2, 25 cm⁻¹, 2.6 km/s, 0.61 ps, 4.2%; branch 3 at q = (0, 0, 1/3), ×2, 40 cm⁻¹, 4.2 km/s, 0.22 ps, 3.7%. The modes nearest Γ also stand for the longer waves that the mesh misses, so their shares, and those of the lowest frequencies, depend on the mesh. The four-phonon rates are sampled at random, so the lifetime and share of a mode that is scattered mostly that way can be far off.", "It would be 8% higher without four-phonon scattering, the same with one isotope of each element, and the same by relaxation times. Tunnelling between modes gives 99% of it, or 2.3 W/(m K), which is left out of the shares of the heat above. In grains of 100 nm, whose walls scatter every phonon, it is 2.32 W/(m K), or 100% as much. That includes 2.3 W/(m K) of tunnelling, which was calculated again with the walls' scattering added to the modes' widths. Of the heat in those grains, tunnelling aside, half is carried below 30 cm⁻¹ and nine tenths below 70, and the lowest three branches carry 75%. Tunnelling isn't calculated again for the mean values without four-phonon scattering and with one isotope of each element, but is held at 2.3 W/(m K).", "By the fitted force constants, the lowest optical mode at Γ is 61 cm⁻¹, moving the atoms mostly perpendicular to c, with 38% of its kinetic energy on N, 18% on S, 18% on C, 13% on O (10% on O1) and 11% on Ca; and the lowest mode of the waves that double the cell, at M, is 35 cm⁻¹, moving the atoms mostly perpendicular to c, with 27% of its kinetic energy on O (15% on O1 and 13% on O2), 24% on S, 24% on Ca and 14% on N. Under 40 cm⁻¹ the fit can be off by tens of cm⁻¹, and can hide a weak instability. A mode can be low because its atoms are heavy, so these shares needn't show which atom is held most loosely.", "At 600 K its phonons are strongly damped. Heat then also shifts their frequencies, which is left out, and can change the value by a third or more. The widths and the four-phonon share may be too high, and the conductivity too low, since the crystal has stiff bonds, with phonons up to 3619 cm⁻¹, and where such bonds swing, as in a molecular ion, this method can overstate four-phonon scattering. Hydrogen's zero-point motion is large, and its effect on the force constants is left out. In our test, r²SCAN gave LiH 1.5 times its measured conductivity, and NaH 3 times a pressed pellet's.", "A separate calculation of its harmonic spectrum, by frozen waves, found no imaginary mode at its own wavevectors."]}, "run_times": {"this_property": ["Drawing of randomly displaced supercells: 7 s on 4 vCPUs (AMD EPYC).", "r²SCAN+rVV10 single point, 52 runs: from 7 s (171 atoms, 1 k-point) to 80 s (285 atoms, 4 k-points) on 16 vCPUs, summing to 21 min.", "r²SCAN DFPT permittivity and Born charges with their ground state (57 atoms, 18 k-points, further k-points of its own for the field's response): 44 s on 16 vCPUs (Intel Xeon).", "phono3py and FourPhonon, phonon Boltzmann transport with three-phonon scattering and randomly sampled four-phonon processes, after a fit of force constants to given forces (57 atoms, 75 three-phonon q-points): 12 min on 16 vCPUs (AMD EPYC).", "Together these used 9.1 vCPU-hours."]}}